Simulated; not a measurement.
{"material": "amorphous Al₀.₆Si₀.₄O₁.₇ on Si", "family": "amorphous insulators on silicon, germanium and other cubic channels", "design": {"channel": "Si", "host": "Al", "guest": "Si", "share": 0.4, "nitrogen": 0}, "what": "one periodic stack of amorphous Al₀.₆Si₀.₄O₁.₇ and Si(001), with two interfaces", "formula": "Al30O101Si108", "method": "A stack is periodic, with two abrupt interfaces on Si(001), and has no native oxide, interlayer, hydrogen or fixed charge. The insulator has just enough extra anions to take the electrons of the faces' cut bonds. The insulator was melted and quenched between the faces by the learned potential PET-MAD, with every mass set to 25 u, under restraints that keep the channel whole, its back bonds free of anions, the anions apart and the film unpolarised. Then r²SCAN relaxed it for up to about eight steps at one k-point, with the channel's inner planes held, and lined up the two sides by the potentials at their atoms. The insulator's edges are medians over 6 cells of the glass alone, which PET-MAD quenched and r²SCAN relaxed. They are from PBE0 with 1/ε∞ of exact exchange, in one snapshot of PET-MAD's zero-point and 300 K vibrations. The channel's edges are HSE06's at r²SCAN's lattice, with the valence edge raised as spin–orbit coupling raises r²SCAN's. The code is our DFT code, but for the channel's lattice and spin–orbit shift and the glass's ε∞, which are VASP's.", "check_against_measurements": {"summary": "This method failed its check, against internal photoemission from one group on 12 channels and photoemission from seven groups on silicon. Between channels, a change in the insulator's conduction edge over the channel's valence edge was 0.68 eV off (root mean square), where 0.5 was allowed and predicting no change gives 0.70. A change of insulator was 0.69 eV off for electrons, against 0.64, and 0.87 for holes, against 0.92. Without silica, both were about twice as far off as predicting no change. Against internal photoemission, the conduction edges of insulators other than silica lay 0.5 eV too low on silicon, on average, and 0.5 eV too high on germanium. Barriers for holes were 0.7 eV too high on average, and Al₂O₃'s and HfO₂'s on silicon 0.9 to 2.3 eV too high. Nine of the alloy channels weren't compared, SiGe among them. The channel's gap, which the barrier for electrons subtracts, is unchecked, as are the density, the permittivity and the bonds.", "properties": {}}, "caveats": ["The potential feels no long-range field, and it sets where the ions near the interface end up, and so the interface's dipole. Melting eight pairs again in r²SCAN moved their mean barriers by up to 0.7 eV, and the standard errors leave that out.", "A stack has a gap if r²SCAN gives it over 0.3 eV at its one k-point. The others are averaged in, and the mean is unsound if they are the majority.", "By our own rule, a cell is partly crystallised if its cations' strongest Bragg peak is over half a perfect crystal's. Glassy ones have 0.15 to 0.4 of it, and some lie between.", "The hybrid's gaps of these glasses can miss those of real films by about 2 eV either way. Silica's is 9.9 eV against a measured 8.9 (Afanas'ev and Stesmans, 2000)."], "why_null": "On silicon, melts by this potential put the conduction edges of Al₂O₃, AlN and ZrO₂ 0.9 to 1.7 eV below those from internal photoemission, so such melts' barriers are left null where the cations are mostly Al or mostly Zr.", "against_photoemission": "This very pair wasn't compared. In the check's Al₂O₃ on Si, the insulator's conduction edge over the channel's valence edge is 1.37 eV below the median of 4 series of measurements (whose values span 0.6 eV), and the barrier for holes is 1.87 eV above the median of 6 series of measurements (whose values span 1.0 eV). This design may miss by another amount.", "this_stack": {"electron_barrier_ev": null, "hole_barrier_ev": null, "r2scan_gap_at_one_k_point_ev": 0.669}, "mean_of_all_stacks": {"electron_barrier_ev": null, "hole_barrier_ev": null, "percent_with_a_gap": 90.0}, "partly_crystallised": false, "strongest_bragg_peak_of_the_cations": 0.284, "mean_atom_of_the_channel_faces": {"bonds_to_insulator_anions": 1.938, "bonds_to_insulator_cations": 0.0, "bonds_along_the_face": 0.0, "share_with_under_four_bonds": 0.062}, "largest_force_left_ev_angstrom": 0.085, "quench_ps": 13.8, "structure_from_learned_potential": {"lattice_angstrom": [[10.88, 0.0, 0.0], [0.0, 10.88, 0.0], [0.0, 0.0, 31.706]], "sites_fractional": [["Si", 0.0293, 0.0402, 0.4281], ["Si", 0.247, 0.2394, 0.4285], ["Si", 0.9718, 0.4699, 0.4149], ["Si", 0.2631, 0.7759, 0.4295], ["Si", 0.4751, 0.9815, 0.4294], ["Si", 0.7731, 0.268, 0.4305], ["Si", 0.5312, 0.5299, 0.4336], ["Si", 0.7446, 0.7308, 0.424], ["Si", 0.1382, 0.3756, 0.3848], ["Si", 0.3787, 0.1255, 0.3848], ["Si", 0.1257, 0.8837, 0.3867], ["Si", 0.3783, 0.629, 0.3905], ["Si", 0.6252, 0.3768, 0.3897], ["Si", 0.8782, 0.1316, 0.386], ["Si", 0.6273, 0.8795, 0.3879], ["Si", 0.8755, 0.6258, 0.3794], ["Si", 0.0029, 0.2534, 0.3425], ["Si", 0.2509, 0.003, 0.3424], ["Si", 0.0062, 0.7562, 0.3426], ["Si", 0.2573, 0.5081, 0.3441], ["Si", 0.504, 0.2533, 0.3443], ["Si", 0.7521, 0.0028, 0.3443], ["Si", 0.5018, 0.7515, 0.3446], ["Si", 0.7453, 0.494, 0.3419], ["Si", 0.125, 0.125, 0.3002], ["Si", 0.375, 0.375, 0.3002], ["Si", 0.125, 0.625, 0.3002], ["Si", 0.375, 0.875, 0.3002], ["Si", 0.625, 0.125, 0.3002], ["Si", 0.875, 0.375, 0.3002], ["Si", 0.625, 0.625, 0.3002], ["Si", 0.875, 0.875, 0.3002], ["Si", 0.0, 0.0, 0.2574], ["Si", 0.25, 0.25, 0.2574], ["Si", 0.0, 0.5, 0.2574], ["Si", 0.25, 0.75, 0.2574], ["Si", 0.5, 0.0, 0.2574], ["Si", 0.75, 0.25, 0.2574], ["Si", 0.5, 0.5, 0.2574], ["Si", 0.75, 0.75, 0.2574], ["Si", 0.125, 0.375, 0.2145], ["Si", 0.375, 0.125, 0.2145], ["Si", 0.125, 0.875, 0.2145], ["Si", 0.375, 0.625, 0.2145], ["Si", 0.625, 0.375, 0.2145], ["Si", 0.875, 0.125, 0.2145], ["Si", 0.625, 0.875, 0.2145], ["Si", 0.875, 0.625, 0.2145], ["Si", 0.0, 0.25, 0.1716], ["Si", 0.25, 0.0, 0.1716], ["Si", 0.0, 0.75, 0.1716], ["Si", 0.25, 0.5, 0.1716], ["Si", 0.5, 0.25, 0.1716], ["Si", 0.75, 0.0, 0.1716], ["Si", 0.5, 0.75, 0.1716], ["Si", 0.75, 0.5, 0.1716], ["Si", 0.125, 0.125, 0.1287], ["Si", 0.375, 0.375, 0.1287], ["Si", 0.125, 0.625, 0.1287], ["Si", 0.375, 0.875, 0.1287], ["Si", 0.625, 0.125, 0.1287], ["Si", 0.875, 0.375, 0.1287], ["Si", 0.625, 0.625, 0.1287], ["Si", 0.875, 0.875, 0.1287], ["Si", 0.996, 0.0011, 0.085], ["Si", 0.2595, 0.2414, 0.0862], ["Si", 0.0025, 0.4947, 0.0885], ["Si", 0.2514, 0.751, 0.0836], ["Si", 0.5035, 0.993, 0.0836], ["Si", 0.7476, 0.2559, 0.0857], ["Si", 0.4978, 0.5, 0.0836], ["Si", 0.7508, 0.7521, 0.0843], ["Si", 0.1343, 0.3741, 0.0482], ["Si", 0.3684, 0.1056, 0.0403], ["Si", 0.1165, 0.8719, 0.0417], ["Si", 0.3787, 0.6285, 0.0378], ["Si", 0.6223, 0.373, 0.0402], ["Si", 0.8754, 0.1365, 0.043], ["Si", 0.6387, 0.8837, 0.0367], ["Si", 0.8729, 0.6101, 0.0468], ["Si", 0.0292, 0.2391, 0.0044], ["Si", 0.2097, 0.0098, 0.9935], ["Si", 0.008, 0.7169, 0.005], ["Si", 0.2196, 0.5188, 0.0019], ["Si", 0.5094, 0.2221, 0.0024], ["Si", 0.7414, 0.0488, 0.9936], ["Si", 0.5356, 0.7312, 0.997], ["Si", 0.7396, 0.5136, 0.9978], ["O", 0.9241, 0.4735, 0.7774], ["O", 0.4322, 0.3, 0.6282], ["Al", 0.6596, 0.9588, 0.7493], ["Al", 0.3047, 0.1389, 0.7409], ["Al", 0.6331, 0.5538, 0.6172], ["O", 0.9795, 0.0182, 0.4762], ["O", 0.8412, 0.811, 0.6816], ["Al", 0.7387, 0.7741, 0.6419], ["O", 0.9093, 0.7058, 0.7721], ["Al", 0.9919, 0.8546, 0.661], ["Si", 0.4516, 0.6734, 0.8253], ["O", 0.5985, 0.7001, 0.6483], ["O", 0.3461, 0.7662, 0.5295], ["O", 0.6403, 0.6332, 0.4381], ["Al", 0.2897, 0.3643, 0.7715], ["O", 0.1392, 0.7256, 0.9011], ["O", 0.0792, 0.024, 0.7896], ["O", 0.1977, 0.9314, 0.8557], ["O", 0.5426, 0.0699, 0.6391], ["Al", 0.4976, 0.9793, 0.685], ["O", 0.7889, 0.647, 0.6118], ["Al", 0.8098, 0.0996, 0.7994], ["Al", 0.3621, 0.2812, 0.5205], ["Si", 0.1616, 0.5199, 0.7048], ["O", 0.2202, 0.9465, 0.9477], ["O", 0.2321, 0.4336, 0.9547], ["Al", 0.8696, 0.5414, 0.6437], ["O", 0.7965, 0.4797, 0.9526], ["Si", 0.8658, 0.7527, 0.5125], ["O", 0.7573, 0.8278, 0.5341], ["O", 0.2935, 0.4767, 0.7296], ["O", 0.8159, 0.9633, 0.7676], ["O", 0.3454, 0.6018, 0.8004], ["O", 0.0638, 0.6144, 0.8303], ["O", 0.9025, 0.6668, 0.8906], ["O", 0.7266, 0.9135, 0.6112], ["O", 0.3469, 0.7318, 0.6116], ["O", 0.9289, 0.577, 0.6922], ["O", 0.6931, 0.5522, 0.7318], ["O", 0.8156, 0.0595, 0.9499], ["O", 0.5017, 0.4904, 0.4807], ["Al", 0.3263, 0.6338, 0.7485], ["O", 0.6491, 0.0422, 0.5454], ["Al", 0.1788, 0.7133, 0.6235], ["O", 0.6488, 0.1204, 0.7718], ["O", 0.2366, 0.1654, 0.8382], ["O", 0.6284, 0.5018, 0.5662], ["Al", 0.3895, 0.3878, 0.9318], ["O", 0.6579, 0.6175, 0.8974], ["O", 0.473, 0.6547, 0.7215], ["Al", 0.495, 0.2069, 0.6639], ["O", 0.4342, 0.2693, 0.9625], ["O", 0.2199, 0.3921, 0.819], ["Si", 0.0063, 0.6038, 0.7842], ["O", 0.1388, 0.1389, 0.4375], ["O", 0.1591, 0.8496, 0.6556], ["Si", 0.6083, 0.6586, 0.7493], ["Si", 0.5843, 0.2559, 0.7594], ["Al", 0.706, 0.0465, 0.6446], ["O", 0.617, 0.1289, 0.986], ["O", 0.8569, 0.3431, 0.7141], ["O", 0.0071, 0.7252, 0.624], ["O", 0.4373, 0.6554, 0.8744], ["O", 0.3872, 0.4155, 0.5556], ["Al", 0.8138, 0.372, 0.8103], ["O", 0.6831, 0.7892, 0.7456], ["O", 0.6465, 0.6307, 0.9934], ["O", 0.0491, 0.4999, 0.905], ["Al", 0.858, 0.8217, 0.7389], ["O", 0.0937, 0.3993, 0.6874], ["O", 0.3683, 0.9576, 0.5793], ["Al", 0.2557, 0.8775, 0.6963], ["O", 0.8187, 0.432, 0.859], ["O", 0.1426, 0.6732, 0.5665], ["Si", 0.6656, 0.9072, 0.5627], ["Al", 0.1429, 0.8856, 0.9045], ["O", 0.1797, 0.7316, 0.4688], ["Al", 0.9862, 0.2695, 0.741], ["Al", 0.4411, 0.6865, 0.6592], ["Si", 0.0504, 0.6282, 0.8808], ["O", 0.2026, 0.0195, 0.7176], ["O", 0.0196, 0.2362, 0.6201], ["O", 0.4336, 0.8227, 0.8168], ["Al", 0.9861, 0.6276, 0.5787], ["O", 0.2847, 0.1652, 0.5438], ["O", 0.8957, 0.2389, 0.7896], ["Si", 0.1965, 0.0348, 0.8218], ["O", 0.4037, 0.8523, 0.6755], ["Al", 0.8409, 0.5021, 0.7286], ["Si", 0.2541, 0.0398, 0.5659], ["Si", 0.3861, 0.8903, 0.7761], ["Si", 0.0214, 0.0941, 0.6086], ["O", 0.5765, 0.6402, 0.7991], ["Al", 0.6137, 0.14, 0.5036], ["O", 0.3004, 0.3015, 0.4702], ["O", 0.3705, 0.8778, 0.4408], ["O", 0.2291, 0.4289, 0.6156], ["O", 0.7321, 0.2053, 0.4735], ["O", 0.9246, 0.7654, 0.9654], ["Si", 0.4039, 0.8142, 0.572], ["O", 0.4062, 0.1154, 0.6988], ["O", 0.972, 0.0671, 0.559], ["O", 0.3681, 0.3407, 0.8808], ["O", 0.8049, 0.0808, 0.8523], ["O", 0.7565, 0.8595, 0.9064], ["O", 0.0047, 0.3255, 0.9623], ["O", 0.9842, 0.1248, 0.7198], ["O", 0.761, 0.1907, 0.643], ["Si", 0.374, 0.4219, 0.6085], ["O", 0.4585, 0.5317, 0.6312], ["O", 0.4721, 0.5171, 0.9404], ["O", 0.8794, 0.3777, 0.4393], ["Al", 0.5392, 0.4344, 0.5303], ["O", 0.1132, 0.6181, 0.988], ["O", 0.0136, 0.8823, 0.7218], ["Si", 0.0618, 0.0147, 0.7383], ["O", 0.9033, 0.6229, 0.5313], ["O", 0.1181, 0.5955, 0.7484], ["O", 0.9764, 0.9109, 0.9018], ["O", 0.4286, 0.2632, 0.7655], ["O", 0.1884, 0.251, 0.7495], ["O", 0.2212, 0.6233, 0.6732], ["O", 0.3157, 0.0202, 0.7867], ["O", 0.9923, 0.8317, 0.5236], ["O", 0.5511, 0.8146, 0.5701], ["Si", 0.2436, 0.3016, 0.8582], ["O", 0.5261, 0.27, 0.5185], ["Si", 0.5235, 0.6353, 0.9158], ["Al", 0.8243, 0.0065, 0.8986], ["O", 0.9514, 0.9981, 0.6385], ["Al", 0.1885, 0.7638, 0.5225], ["O", 0.1388, 0.2884, 0.8946], ["O", 0.29, 0.8026, 0.7477], ["O", 0.1201, 0.1301, 0.9874], ["O", 0.7305, 0.4513, 0.6497], ["O", 0.5991, 0.2734, 0.7057], ["Al", 0.7869, 0.5285, 0.9001], ["Al", 0.7432, 0.3092, 0.6764], ["O", 0.6623, 0.9782, 0.694], ["O", 0.1727, 0.9525, 0.5303], ["O", 0.5241, 0.0492, 0.4703], ["O", 0.6667, 0.3508, 0.7855], ["Al", 0.0859, 0.3754, 0.6302], ["O", 0.1667, 0.0565, 0.6059], ["O", 0.5, 0.7534, 0.9474], ["Si", 0.8834, 0.797, 0.918], ["Si", 0.0225, 0.9788, 0.5226], ["Si", 0.101, 0.3848, 0.9302], ["O", 0.8386, 0.7611, 0.4625], ["O", 0.4949, 0.9386, 0.7462], ["O", 0.9827, 0.4864, 0.6084]]}, "structure_after_r2scan": {"lattice_angstrom": [[10.88, 0.0, 0.0], [0.0, 10.88, 0.0], [0.0, 0.0, 31.706]], "sites_fractional": [["Si", 0.0285, 0.0392, 0.4276], ["Si", 0.2434, 0.2363, 0.4289], ["Si", 0.9664, 0.4644, 0.4139], ["Si", 0.2613, 0.7756, 0.4289], ["Si", 0.4711, 0.9796, 0.4298], ["Si", 0.771, 0.2669, 0.4309], ["Si", 0.5311, 0.5294, 0.4346], ["Si", 0.7409, 0.7284, 0.4242], ["Si", 0.1375, 0.3747, 0.3854], ["Si", 0.3769, 0.1244, 0.3854], ["Si", 0.1239, 0.8829, 0.3866], ["Si", 0.3782, 0.6277, 0.3915], ["Si", 0.6235, 0.3766, 0.3905], ["Si", 0.8761, 0.1305, 0.3864], ["Si", 0.6252, 0.8785, 0.3888], ["Si", 0.8733, 0.6252, 0.3798], ["Si", 0.0009, 0.2525, 0.3427], ["Si", 0.2498, 0.0026, 0.3423], ["Si", 0.0048, 0.755, 0.3425], ["Si", 0.2569, 0.5073, 0.3442], ["Si", 0.5025, 0.2522, 0.3444], ["Si", 0.7504, 0.0009, 0.3443], ["Si", 0.5011, 0.7504, 0.3448], ["Si", 0.7438, 0.492, 0.3419], ["Si", 0.125, 0.125, 0.3002], ["Si", 0.375, 0.375, 0.3002], ["Si", 0.125, 0.625, 0.3002], ["Si", 0.375, 0.875, 0.3002], ["Si", 0.625, 0.125, 0.3002], ["Si", 0.875, 0.375, 0.3002], ["Si", 0.625, 0.625, 0.3002], ["Si", 0.875, 0.875, 0.3002], ["Si", 0.0, 0.0, 0.2574], ["Si", 0.25, 0.25, 0.2574], ["Si", 0.0, 0.5, 0.2574], ["Si", 0.25, 0.75, 0.2574], ["Si", 0.5, 0.0, 0.2574], ["Si", 0.75, 0.25, 0.2574], ["Si", 0.5, 0.5, 0.2574], ["Si", 0.75, 0.75, 0.2574], ["Si", 0.125, 0.375, 0.2145], ["Si", 0.375, 0.125, 0.2145], ["Si", 0.125, 0.875, 0.2145], ["Si", 0.375, 0.625, 0.2145], ["Si", 0.625, 0.375, 0.2145], ["Si", 0.875, 0.125, 0.2145], ["Si", 0.625, 0.875, 0.2145], ["Si", 0.875, 0.625, 0.2145], ["Si", 0.0, 0.25, 0.1716], ["Si", 0.25, 0.0, 0.1716], ["Si", 0.0, 0.75, 0.1716], ["Si", 0.25, 0.5, 0.1716], ["Si", 0.5, 0.25, 0.1716], ["Si", 0.75, 0.0, 0.1716], ["Si", 0.5, 0.75, 0.1716], ["Si", 0.75, 0.5, 0.1716], ["Si", 0.125, 0.125, 0.1287], ["Si", 0.375, 0.375, 0.1287], ["Si", 0.125, 0.625, 0.1287], ["Si", 0.375, 0.875, 0.1287], ["Si", 0.625, 0.125, 0.1287], ["Si", 0.875, 0.375, 0.1287], ["Si", 0.625, 0.625, 0.1287], ["Si", 0.875, 0.875, 0.1287], ["Si", 0.9961, 0.0009, 0.0853], ["Si", 0.2591, 0.2407, 0.0865], ["Si", 0.0016, 0.4956, 0.0888], ["Si", 0.2505, 0.7503, 0.0839], ["Si", 0.5027, 0.9937, 0.0838], ["Si", 0.7481, 0.2549, 0.0864], ["Si", 0.4977, 0.4999, 0.0842], ["Si", 0.75, 0.7522, 0.0846], ["Si", 0.1327, 0.3733, 0.0491], ["Si", 0.3658, 0.1043, 0.0404], ["Si", 0.1152, 0.8707, 0.0421], ["Si", 0.3768, 0.627, 0.0384], ["Si", 0.6218, 0.3717, 0.0416], ["Si", 0.8742, 0.1349, 0.0434], ["Si", 0.6378, 0.8836, 0.037], ["Si", 0.8707, 0.6095, 0.0471], ["Si", 0.0277, 0.2387, 0.0059], ["Si", 0.2068, 0.0085, 0.9945], ["Si", 0.006, 0.7163, 0.0061], ["Si", 0.2164, 0.5175, 0.0029], ["Si", 0.5077, 0.223, 0.0046], ["Si", 0.738, 0.0488, 0.9947], ["Si", 0.534, 0.7298, 0.999], ["Si", 0.737, 0.5114, 0.9992], ["O", 0.911, 0.4732, 0.7769], ["O", 0.4, 0.3035, 0.6311], ["Al", 0.6511, 0.959, 0.7462], ["Al", 0.2891, 0.1379, 0.7392], ["Al", 0.6292, 0.5556, 0.6191], ["O", 0.9744, 0.0137, 0.4755], ["O", 0.833, 0.8091, 0.6809], ["Al", 0.7221, 0.7797, 0.6429], ["O", 0.9044, 0.7109, 0.7742], ["Al", 0.9836, 0.8462, 0.6595], ["Si", 0.443, 0.6857, 0.826], ["O", 0.5864, 0.701, 0.6508], ["O", 0.3409, 0.7582, 0.5289], ["O", 0.6397, 0.6326, 0.4423], ["Al", 0.2823, 0.3602, 0.7724], ["O", 0.1321, 0.725, 0.8995], ["O", 0.0707, 0.0198, 0.7882], ["O", 0.1909, 0.9324, 0.8553], ["O", 0.527, 0.0784, 0.638], ["Al", 0.4837, 0.9819, 0.6834], ["O", 0.7739, 0.6533, 0.613], ["Al", 0.7979, 0.0957, 0.799], ["Al", 0.3592, 0.2793, 0.5205], ["Si", 0.1609, 0.52, 0.7058], ["O", 0.2126, 0.9458, 0.9481], ["O", 0.2265, 0.4315, 0.9556], ["Al", 0.8726, 0.5602, 0.6436], ["O", 0.7916, 0.4785, 0.9533], ["Si", 0.8654, 0.7536, 0.5119], ["O", 0.7621, 0.8299, 0.5361], ["O", 0.2885, 0.4764, 0.7324], ["O", 0.8073, 0.9635, 0.7653], ["O", 0.3331, 0.6164, 0.8025], ["O", 0.0522, 0.6058, 0.8304], ["O", 0.8957, 0.6647, 0.8915], ["O", 0.7129, 0.9162, 0.6113], ["O", 0.3424, 0.7276, 0.6109], ["O", 0.9224, 0.5779, 0.6946], ["O", 0.6835, 0.5511, 0.7346], ["O", 0.8099, 0.0583, 0.9503], ["O", 0.4999, 0.4867, 0.4817], ["Al", 0.3176, 0.6371, 0.7498], ["O", 0.6434, 0.0405, 0.5454], ["Al", 0.1766, 0.7022, 0.6228], ["O", 0.6399, 0.1191, 0.7699], ["O", 0.221, 0.1659, 0.8369], ["O", 0.6216, 0.4938, 0.5695], ["Al", 0.3839, 0.3873, 0.9325], ["O", 0.6499, 0.6157, 0.8986], ["O", 0.4642, 0.6567, 0.7231], ["Al", 0.4778, 0.2125, 0.6639], ["O", 0.434, 0.2775, 0.9656], ["O", 0.2211, 0.3934, 0.8206], ["Si", 0.9953, 0.6017, 0.784], ["O", 0.1374, 0.1354, 0.4406], ["O", 0.1486, 0.8385, 0.6537], ["Si", 0.5992, 0.6601, 0.7501], ["Si", 0.5753, 0.2551, 0.758], ["Al", 0.6882, 0.0523, 0.6417], ["O", 0.6143, 0.1299, 0.9874], ["O", 0.8502, 0.3377, 0.7138], ["O", 0.9986, 0.7006, 0.6263], ["O", 0.4331, 0.6745, 0.8753], ["O", 0.3811, 0.4145, 0.5561], ["Al", 0.8031, 0.372, 0.8103], ["O", 0.6753, 0.7896, 0.7448], ["O", 0.6413, 0.6261, 0.9946], ["O", 0.0435, 0.4993, 0.9062], ["Al", 0.8501, 0.8182, 0.7384], ["O", 0.0938, 0.4056, 0.685], ["O", 0.3691, 0.9516, 0.5776], ["Al", 0.2425, 0.8728, 0.6949], ["O", 0.8079, 0.431, 0.8592], ["O", 0.1378, 0.6748, 0.5662], ["Si", 0.6608, 0.9047, 0.5617], ["Al", 0.1374, 0.8849, 0.9043], ["O", 0.1754, 0.7298, 0.4679], ["Al", 0.9732, 0.2623, 0.7424], ["Al", 0.429, 0.6844, 0.6604], ["Si", 0.0425, 0.6257, 0.8807], ["O", 0.1913, 0.0173, 0.7155], ["O", 0.0291, 0.2305, 0.6207], ["O", 0.4278, 0.8343, 0.8158], ["Al", 0.9871, 0.6168, 0.5759], ["O", 0.2837, 0.1656, 0.5462], ["O", 0.8846, 0.2358, 0.7905], ["Si", 0.187, 0.0336, 0.8207], ["O", 0.3913, 0.8533, 0.6746], ["Al", 0.8281, 0.4964, 0.7267], ["Si", 0.2552, 0.0355, 0.5649], ["Si", 0.3778, 0.8948, 0.7743], ["Si", 0.0251, 0.0884, 0.6079], ["O", 0.5668, 0.6465, 0.8001], ["Al", 0.6089, 0.1392, 0.5032], ["O", 0.2966, 0.2986, 0.4709], ["O", 0.3663, 0.8773, 0.4431], ["O", 0.2169, 0.4547, 0.6138], ["O", 0.7282, 0.2052, 0.4742], ["O", 0.9234, 0.7646, 0.9661], ["Si", 0.4012, 0.8073, 0.5706], ["O", 0.3943, 0.1175, 0.6987], ["O", 0.9757, 0.066, 0.5583], ["O", 0.3626, 0.3274, 0.8828], ["O", 0.7929, 0.0727, 0.8518], ["O", 0.7515, 0.8561, 0.9085], ["O", 0.0006, 0.3243, 0.9637], ["O", 0.9734, 0.1206, 0.7195], ["O", 0.7545, 0.1915, 0.6413], ["Si", 0.3625, 0.4287, 0.6081], ["O", 0.4521, 0.5304, 0.6325], ["O", 0.4568, 0.5229, 0.9386], ["O", 0.8781, 0.3758, 0.4413], ["Al", 0.5365, 0.4313, 0.5313], ["O", 0.1113, 0.6177, 0.9889], ["O", 0.0071, 0.8763, 0.7207], ["Si", 0.0517, 0.0097, 0.7369], ["O", 0.8989, 0.6219, 0.5305], ["O", 0.1098, 0.5927, 0.749], ["O", 0.9706, 0.9099, 0.902], ["O", 0.4207, 0.2631, 0.7651], ["O", 0.1754, 0.2517, 0.7499], ["O", 0.2303, 0.6287, 0.6775], ["O", 0.3056, 0.0239, 0.7851], ["O", 0.9943, 0.8296, 0.5235], ["O", 0.5492, 0.8069, 0.5683], ["Si", 0.2373, 0.2984, 0.8591], ["O", 0.5226, 0.2674, 0.5208], ["Si", 0.516, 0.6409, 0.9163], ["Al", 0.8165, 0.0031, 0.8991], ["O", 0.9526, 0.9911, 0.6368], ["Al", 0.1836, 0.7636, 0.5209], ["O", 0.1312, 0.288, 0.8952], ["O", 0.2802, 0.8056, 0.7472], ["O", 0.1193, 0.1306, 0.9888], ["O", 0.7309, 0.4591, 0.6527], ["O", 0.5907, 0.274, 0.7042], ["Al", 0.7785, 0.5268, 0.9008], ["Al", 0.7382, 0.3106, 0.6744], ["O", 0.6495, 0.9771, 0.6908], ["O", 0.1736, 0.9519, 0.5287], ["O", 0.5172, 0.0481, 0.4714], ["O", 0.6575, 0.3479, 0.7852], ["Al", 0.0805, 0.3777, 0.6287], ["O", 0.1689, 0.0453, 0.6057], ["O", 0.4982, 0.7557, 0.9497], ["Si", 0.8799, 0.7952, 0.9188], ["Si", 0.023, 0.9778, 0.5213], ["Si", 0.0952, 0.384, 0.9312], ["O", 0.8352, 0.7648, 0.4626], ["O", 0.4859, 0.9409, 0.744], ["O", 0.9691, 0.4792, 0.6067]]}, "definitions": "The barrier for holes is the channel's valence edge less the insulator's, and that for electrons is the insulator's conduction edge less the channel's. By our own rule, the glass's valence edge passes over one filled level for every 20 anions, which in oxides usually puts it 0.2 to 0.7 eV under the highest, and with nitrogen can put it further. Its conduction edge passes over up to as many empty levels that are spread over fewer than ten atoms.", "run_times": ["r²SCAN and HSE06 on the channel's crystal in our DFT code (8 atoms): 26 s on 16 vCPUs (Intel Xeon).", "melt, quench and vibrations of the glass with PET-MAD, 6 runs (116 atoms): 2,317 to 2,415 s each on 4 vCPUs (AMD EPYC).", "r²SCAN relaxation of the glass in our DFT code, 6 runs (116 atoms): 118 to 211 s each on 16 vCPUs (AMD EPYC, Intel Xeon).", "levels of the glass in our DFT code, once with HSE06 and twice with dielectric-dependent PBE0, 6 runs (116 atoms): 167 to 314 s each on 16 vCPUs (AMD EPYC, Intel Xeon).", "melt and quench of the insulator on the channel with PET-MAD, 10 runs (239 atoms): 591 to 939 s each on 16 vCPUs (Intel Xeon).", "r²SCAN relaxation of the stack in our DFT code, 10 runs (239 atoms): 81 to 166 s each on 16 vCPUs (AMD EPYC)."]}